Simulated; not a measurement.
{"formula": "Mg8In3Ga2", "space_group": "Cmmm", "property": "orbital make-up of the electronic states", "method": {"name": "r²SCAN, with Löwdin's projections of the states", "program": "our DFT code", "known_error": "In our tests on 61 crystals, our DFT code and VASP agreed within 0.05 eV on a centre and 1 point on a share nine times in ten, but another choice of orbitals often changes a share by 10 to 60% of itself, and typically moves a centre by 0.1 eV, or by 0.3 for an early metal's d and 0.7 for a metal's p."}, "notes": ["Our DFT code projects the states on free atoms' orbitals, made orthogonal by Löwdin's method, and our own script averages over energy, so counts and shares are approximate.", "A shell's centre is the mean energy of the middle 80% of its filled states, over all its element's atoms, and its marks are the means around their 10% and 90% points. Its count includes its share of the bonds, so a formally empty shell has one too.", "Energies are from the Fermi level, and states are counted down to −17 eV. A shell may have gaps between its marks, so its centre is a mean and needn't be a level. Weight in a distant band can pull a mark far out, and the centre too.", "Densities of states are of both spins, and are converged to about 5%, except beside narrow peaks and in dips. Those at the Fermi level are averaged over about 0.1 eV, so beside a steep edge they take in its tail.", "The rest of the states lies in shells that aren't named, such as most elements' outer s, or in no orbital, as between the atoms. Most metals' empty p shells aren't projected on, so their neighbours' counts and shares take in part of that weight.", "These states are calculated without spin–orbit coupling, which would split In 5p."], "structure": {"cell": {"a": 9.274, "b": 14.236, "c": 4.58}, "sites": [["Mg", "4i", 0, 0.1269, 0], ["Mg", "4i", 0, 0.3467, 0], ["Mg", "8q", 0.2505, 0.1419, 0.5], ["In", "2c", 0.5, 0, 0.5], ["In", "4g", 0.2568, 0, 0], ["Ga", "4j", 0, 0.241, 0.5]], "relaxed_in": "r²SCAN", "starting_structure": "a calculated one from the Alexandria database"}, "values": {"filled_shells": {"In 5s": {"electrons_per_atom": 1.5, "centre_eV": -5.58, "lower_mark_eV": -8.3, "upper_mark_eV": -1.7}, "In 5p": {"electrons_per_atom": 3.1, "centre_eV": -2.6, "lower_mark_eV": -6.1, "upper_mark_eV": -0.6}, "Ga 4s": {"electrons_per_atom": 1.6, "centre_eV": -6.53, "lower_mark_eV": -7.9, "upper_mark_eV": -2.7}, "Ga 4p": {"electrons_per_atom": 3.9, "centre_eV": -2.1, "lower_mark_eV": -4.3, "upper_mark_eV": -0.5}}, "states_at_the_fermi_level_per_eV_per_atom": 0.28, "mean_states_per_eV_per_atom_in_ranges_from_the_fermi_level": {"−1.5 to 0 eV": 0.38, "−0.3 to 0 eV": 0.32, "0 to 0.3 eV": 0.27, "0 to 1.5 eV": 0.32}, "shares_at_the_fermi_level_percent": {"In 5p": 43, "Ga 4p": 29, "In 5s": 9, "Ga 4s": 2, "the rest": 18}, "states_at_the_fermi_level_per_eV_per_atom_of_its_element": {"In 5s": 0.11, "In 5p": 0.52, "Ga 4s": 0.035, "Ga 4p": 0.52}}, "ground_state": {"method": "r²SCAN", "program": "our DFT code", "energy_above_hull_meV_per_atom": 43, "magnetic_order": "none"}, "notes_on_the_results": {"notes": ["Within 1.5 eV of the Fermi level the density of states, per eV and atom and averaged over about 0.1 eV, is highest (0.48) at −1.45 eV. Within 1.5 eV of the Fermi level it is lowest (0.27) at +0.20 eV."]}, "run_times": {"this_property": ["Our DFT code, r²SCAN single point with density of states (13 atoms, 200 k-points, 1,134-point k-mesh for the density of states): 35 s on 16 vCPUs (AMD EPYC)."]}}